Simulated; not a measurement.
{"formula": "V2MoTe6", "space_group": "C2/m", "property": "relaxed structure and formation energy", "method": {"name": "r²SCAN+rVV10", "program": "dft", "known_error": "On layered crystals in our tests, it missed measured formation enthalpies by 0.08 eV per atom and volumes by 1.9% on average. Its competing phases and elements may have used any of our builds. Put on one zero, their energies agreed within 0.13 meV per atom in nine of ten, but about one magnetic run in fifty ended in another state."}, "notes": ["The values with spin–orbit coupling rest on a further run, with no atom moved and the spins started along c. All the others leave it out.", "The hull is built from a list of measured and predicted phases of these elements, in the same method. Most of those were relaxed by a learned potential and then loosely by DFT, which in a few left the potential's cell as it was.", "In our tests the cohesive energies of 22 transition metals missed by 0.4 eV per atom on average, and a compound carries its elements' errors in proportion.", "The states at the Fermi level are averaged over about 0.1 eV.", "A label such as Te1 counts that element's sites, in the structure's order.", "The formation energy is relative to bcc V, bcc Mo and trigonal Te.", "Our list of phases has no other structure of this formula, so none was compared.", "A non-collinear magnetic order, of which none was calculated, may be lower.", "r²SCAN+rVV10 can give a metal moments that are too large, or that the real one lacks, and can choose the wrong order."], "caution": "Some of these results are doubtful; see the notes after them.", "values": {"formation_energy_eV_per_atom": -0.349, "energy_above_hull_meV_per_atom": 117, "cohesive_energy_eV_per_atom": 3.78, "band_gap_eV": 0.0, "states_at_fermi_level_per_eV_per_atom": 0.34, "unenhanced_sommerfeld_coefficient_mJ_per_K2_per_mol_of_atoms": 0.81, "density_g_per_cm3": 6.92, "volume_Å3_per_atom": 25.69, "magnetic_order": "antiferromagnetic", "kind_of_order_is_decided_in_this_method": true, "net_moment_μB_per_formula_unit": 0.0, "formation_energy_with_spin_orbit_eV_per_atom": -0.346, "band_gap_with_spin_orbit_eV": 0.0, "states_at_fermi_level_with_spin_orbit_per_eV_per_atom": 0.35, "dimensions_of_bonding": 2, "is_polar": false, "nearest_neighbours_Å": {"V–Te": 2.6, "Mo–Te": 2.76}, "neighbours": {"V": "6 Te at 2.60 to 2.78 Å and 2 Mo at 3.39 Å [VTe₆ octahedron, angles 77 to 106°]", "Mo": "6 Te (2 at 2.76 and 4 at 2.77 Å) and 4 V at 3.39 Å [MoTe₆ octahedron, angles 81 to 99°]", "Te1": "2 V at 2.68 Å and 1 Mo at 2.76 Å", "Te2": "3 V (2 at 2.75 and 1 at 2.78 Å)", "Te3": "1 V at 2.60 Å and 2 Mo at 2.77 Å"}, "shortest_distances_of_other_pairs_Å": {"V–V": 3.66, "Mo–Mo": 3.66}, "lowest_mixture_of_other_formulas": [{"formula": "VTe2", "space_group": "Pa-3", "share_of_atoms": 0.667, "formation_energy_eV_per_atom": -0.547, "structure_is_by_analogy": true}, {"formula": "MoTe2", "space_group": "P6_3/mmc", "share_of_atoms": 0.333, "formation_energy_eV_per_atom": -0.306, "structure_is_from": "the Materials Project"}], "energy_above_that_mixture_meV_per_atom": 117}, "structure": {"cell": {"a": 14.607, "b": 3.665, "c": 9.171, "beta": 109.63}, "sites": [["V", "4i", 0.3556, 0, 0.6993], ["Mo", "2a", 0, 0, 0], ["Te", "4i", 0.0116, 0, 0.307], ["Te", "4i", 0.2931, 0, 0.3775], ["Te", "4i", 0.3546, 0, 0.9818]], "relaxed_in": "r²SCAN+rVV10", "before_relaxation": {"source": "a calculated one from the Open Quantum Materials Database", "space_group": "C2/m", "cell": {"a": 15.139, "b": 3.565, "c": 9.459, "beta": 114.9}, "sites": [["V", "4i", 0.3643, 0, 0.7119], ["Mo", "2a", 0, 0, 0], ["Te", "4i", 0.0111, 0, 0.3035], ["Te", "4i", 0.2868, 0, 0.3847], ["Te", "4i", 0.3542, 0, 0.9754]]}}, "notes_on_the_results": {"notes": ["DFT reaches this structure both by itself and after a learned potential has taken the relaxation's first steps. No distortion of lower symmetry was looked for, except any that an order of spins or orbitals brings, so the crystal may be unstable against one.", "Through its 6 Te, V shares edges with 4 V and 2 Mo. Through its 6 Te, Mo shares edges with 4 V and 2 Mo.", "The strongest bonds, judged by their lengths, form layers, and the shortest contact between those is Te–Te at 3.67 Å.", "In its magnetic order, a distortion strains the crystal by up to 0.9% and shifts atoms by up to 0.03 Å, which is averaged out in the structure that is given."]}, "run_times": {"relaxation_and_ground_state": ["The learned potential PET-OMat, first guess at the structure, which DFT may not use (9 atoms): 14 s on 4 vCPUs (AMD EPYC).", "r²SCAN+rVV10 single point, 2 runs (9 atoms, spin-polarised): 68 s (40 k-points) and 88 s (60 k-points) on 4 vCPUs (AMD EPYC).", "r²SCAN+rVV10 single point, 5 runs (9 atoms, spin-polarised, light settings): from 32 s to 38 s (both of those: 240 k-points) on 16 vCPUs (AMD EPYC), summing to 3.0 min.", "r²SCAN+rVV10 relaxation, 16 runs: from 13 s (9 atoms, 60 k-points, spin-polarised, 4 steps) to 2.5 min (18 atoms, 240 k-points, spin-polarised, 5 steps) on 16 vCPUs (AMD EPYC), summing to 19 min.", "r²SCAN+rVV10 single point, 26 runs (light settings): from 9 s (9 atoms, 225 k-points) to 47 s (18 atoms, 120 k-points, spin-polarised) on 16 vCPUs (AMD EPYC), summing to 8.4 min.", "r²SCAN+rVV10 single point with band energies (18 atoms, 240 k-points, bands at 292 k-points, spin-polarised): 2.1 min on 16 vCPUs (AMD EPYC).", "r²SCAN+rVV10 single point with density of states (18 atoms, 48 k-points, 384-point k-mesh for the density of states, spin-polarised): 51 s on 16 vCPUs (AMD EPYC).", "r²SCAN+rVV10+SOC single point with density of states (18 atoms, 48 k-points, 384-point k-mesh for the density of states): 3.5 min on 16 vCPUs (AMD EPYC).", "Together these used 10 vCPU-hours."]}}